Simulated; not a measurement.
{"formula": "Au4Ge", "space_group": "Cmmm", "property": "band gap", "method": {"name": "HSE06, without phonons or spin–orbit coupling", "program": "dft", "known_error": "In our tests HSE06 closed several narrow gaps, of up to 0.3 eV, and an optical one of 0.75 eV. A zero can also be false where the real crystal has a lower symmetry."}, "structure": {"cell": {"a": 4.335, "b": 9.855, "c": 4.344}, "sites": [["Au", "4i", 0, 0.3495, 0], ["Au", "4j", 0, 0.1499, 0.5], ["Ge", "2a", 0, 0, 0]], "relaxed_in": "r²SCAN", "starting_structure": "a calculated one from the Alexandria database"}, "values": {"band_gap_eV": 0.0, "band_gap_with_spin_orbit_eV": null}, "ground_state": {"method": "r²SCAN", "program": "dft", "energy_above_hull_meV_per_atom": 93, "band_gap_eV": 0.0, "band_gap_with_spin_orbit_eV": 0.0, "magnetic_order": "none"}, "notes_on_the_results": {"notes": ["HSE06 with spin–orbit coupling wasn't run, since so plain a metal would have no gap with it either.", "The remaining notes are on the crystal's structure and ground state.", "Started from a learned potential's guess instead, DFT relaxes the crystal into another form, with space group Cmmm and 18.55 Å³ per atom, which is 4 meV per atom lower."]}, "run_times": {"this_property": ["HSE06 single point with band energies (5 atoms, 162 k-points, bands at 10 k-points): 19 s on 16 vCPUs (Intel Xeon)."]}}